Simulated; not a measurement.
{"formula": "GaAlN2", "space_group": "P3m1", "property": "point defect", "of": {"defect": "interstitial Al"}, "method": {"name": "r²SCAN supercell at one k-point, searched from several starting structures in PBEsol, corrected for its size, and set against HSE06's band edges", "program": "VASP 6.6.1, with our DFT code for the band edges and the permittivity, and pydefect 0.10.1 for the correction", "known_error": "This sort of defect wasn't checked systematically, but donors' levels deeper than 0.1 eV were 0.4 eV from measured ones on average, and anion vacancies' 0.6 eV; formation energies were 0.5 eV off for Schottky and Frenkel pairs, nearly all in halides, and a like calculation of neutral oxygen vacancies was 0.8 eV off."}, "notes": ["Charges from +3 to +1 were calculated, in a supercell of 64 atoms whose images lie 9.8 Å apart. There, at one mean-value k-point, away from Γ, VASP relaxed 17 defect structures with PBEsol, and then, with r²SCAN, the best at each charge that the defect held. A relaxation stops, often at its first step in the second functional, once it is predicted to gain under 4 meV more in the first or 8 meV in the second, and that gain is counted. One that runs out of steps may have up to 50 meV left. The size correction (after Kumagai and Oba) uses a static permittivity of 8.6 to 9.7 by axis.", "N₂ is taken as no richer than at 1000 K and 1 bar, and all else is at 0 K.", "The remaining notes are on the crystal's structure and ground state.", "The gap in r²SCAN is typically 20 to 30% too narrow, by our tests."], "caution": "Some of these results are doubtful; see the notes after them.", "values": {"host_band_gap_eV": 4.21, "stable_charges": [3, 1], "further_charges_may_be_stable": true, "transition_levels": [{"charges": "+3/+1", "above_valence_band_eV": 2.46, "below_conduction_band_eV": 1.76}], "formation_energy_with_fermi_level_at_valence_band_top_eV": {"+3": 0.37, "+2": 3.06, "+1": 5.28}, "formation_energy_with_fermi_level_in_mid_gap_eV": 6.68, "growth_for_these_energies": {"favours_the_defect": "most", "chemical_potentials_from_elements_at_0_K_eV": {"Al": -1.96}, "in_equilibrium_with": ["the phases into which the crystal would decompose, in its place", "elemental Ga", "solid AlN from the Materials Project"]}, "opposite_growth": {"chemical_potentials_from_elements_at_0_K_eV": {"Al": -2.23}, "in_equilibrium_with": ["the phases into which the crystal would decompose, in its place", "N₂ gas at 1000 K and 1 bar", "solid GaN from the Materials Project"], "adds_to_formation_energy_eV": 0.28}}, "structure": {"cell": {"a": 3.143, "c": 5.093}, "sites": [["Ga", "1a", 0, 0, 0], ["Al", "1b", "1/3", "2/3", 0.498], ["N", "1a", 0, 0, 0.3851], ["N", "1b", "1/3", "2/3", 0.8698]], "relaxed_in": "r²SCAN", "starting_structure": "a calculated one from the Materials Project"}, "ground_state": {"method": "r²SCAN", "program": "our DFT code", "energy_above_hull_meV_per_atom": 8, "magnetic_order": "none"}, "notes_on_the_results": {"notes": ["Aligned by the mean electrostatic potential, HSE06's valence-band top lies 0.61 eV below r²SCAN's, and its conduction-band bottom 0.21 eV above r²SCAN's, whose gap is 3.39 eV with the supercell's settings. Unless it is said below, a deep level stays put while those edges move, so its depth changes by that edge's shift.", "The level (+3/+1) takes more than one electron at once (negative U), and there the charge +2 lies 0.24 eV higher.", "At a charge of +3, it has 6 N at 1.91 to 2.30 Å. At a charge of +1, it has 4 N at 1.85 to 2.06 Å, and one Ga atom has moved 2.4 Å away from it.", "These energies put the crystal 8 meV per atom above its competing phases of other formulas, which is within the functional's error, so it is taken as level with them, which narrows the chemical potentials' range or fixes them. From its element at 0 K, whatever else that would form, it costs 1.96 eV less.", "At a charge of +1 the defect can capture a hole from the valence-band top, which frees 2.22 eV. Its luminescence isn't settled, since the defect has no clear centre, which the size correction needs for a change of charge with the atoms held, so these numbers are only for information. The atoms then move, and give 0.75 eV to phonons, so the emission peaks at 1.46 eV. Of that relaxation, 0.13 eV is the correction for the cell's size, mostly for the ions' polarisation beyond it. The motion and its forces are only those within the cell. By the forces that set off that motion, the phonons' mean energy is 62 meV. That makes the band 0.51 eV wide at half its height in the cold, and 0.56 eV at 300 K. The classical barrier to capture and the Huang–Rhys factor are too sensitive to the small forces that were left on the initial structure to be given. Any error in HSE06's gap passes into these energies. This capture is at the level (+2/+1), 2.22 eV above the valence-band top and 2.00 eV below the conduction-band bottom. That isn't among the levels above, since the state at a charge of +2 misses being stable by 0.24 eV where it comes nearest. In that state, with one unpaired electron and 38% of the atoms' spin on one Ga, it has 4 N at 1.82 to 2.05 Å, and one Ga atom has moved 2.3 Å away from it. Stiff modes rule the phonons' mean energy, so a Huang–Rhys factor made from it would be a lower bound. In our tests in GaN, this method's emission peaks were 0.15 to 0.9 eV too low.", "No run was made at a negative charge, since the search stops where PBEsol shows no level of the defect's own for more electrons, so such a state isn't ruled out. No search was made for a distortion that traps its electron on the host's atoms, and one so light is taken to stay free. At charges of +3 and +1, six of the structures began with this Al exchanged with a nearby Ga. Low-lying results were relaxed at neighbouring charges too. The promising ones were relaxed with r²SCAN too, and were to count only where they lay over 0.05 eV below the best other structure. In VASP's runs with r²SCAN, those led to a lower structure than the rest of the search did, by 0.45 eV at +2 and 1.11 eV at +1. At +2 and +1 this Al has taken the place of one Ga, and lies 0.14 Å from that site. So the defect is there really Al on Ga's site, with an interstitial Ga 2.46 to 2.51 Å away. At +1 that Ga has 3 N at 1.89 to 2.15 Å and 1 Ga at 2.27 Å. No barrier between the forms was calculated, so a higher one may persist, with other levels. With a shallow or a trapped carrier, the defect keeps the form that it has at the charge which binds that carrier. Not every stable charge has that form, and a level between two forms holds only in equilibrium, since the atoms have to change places. Once this Al has the site of one Ga, and that atom lies about 3.4 Å away or more, the two are taken as separate defects, and aren't counted here. Those may together cost less.", "Where this defect's charge is +2, an atom has left its site, or a carrier lies some way off, so the defect has no clear centre. The size correction's point charge is then put at whichever of several places, among the defect's parts, makes the correction largest. One point charge describes so extended a defect only roughly, so that energy and its levels are less sure.", "No charge more negative than +1 was calculated. The defect may rearrange again to take more carriers, so which of those are stable isn't known.", "These numbers aren't settled, and are only for information. With the Fermi level at the valence-band top, the formation energy came out at 9.45 eV at a charge of 0. Counted from the valence-band top, the runs put the level (+1/0) at 4.17 eV.", "The size correction reaches 2.9 eV, so the energy at a charge of +3 is less sure. Each charge's spin was chosen in PBEsol, at a k-point that splits degenerate levels, so a higher one may be the true one. Only its likeliest places were calculated, so a lower one may have been missed. Only the nearest neighbours are listed, so longer bonds may be left out. HSE06 often makes so wide a gap too narrow, by a few tenths of an eV or, in the widest, by over 2 eV, so levels may lie further from one edge or both than is given, and one just inside the true gap may be missed. The edges' error also passes into the formation energies of charged states, and of those with a shallow or localised carrier."]}, "run_times": {"this_property": ["Our DFT code, r²SCAN single point (4 atoms, 243 k-points): 3 s on 4 vCPUs (AMD EPYC 9R45).", "Our DFT code, HSE06 single point (4 atoms, 144 k-points): 5 s on 16 vCPUs (AMD EPYC).", "Our DFT code, r²SCAN single point with band energies (4 atoms, 450 k-points, bands at 4 k-points): 4 s on 4 vCPUs (AMD EPYC).", "Our DFT code, r²SCAN DFPT Γ-point phonons, permittivity and Born charges with their ground state (4 atoms, 243 k-points, further k-points of its own for the field's response): 25 s on 4 vCPUs (Intel Xeon Platinum 8259CL).", "pydefect, finite-size charge corrections, 24 runs: 2 to 4 s each on 4 vCPUs, summing to 60 s.", "Its runs, timed or not, include those on the perfect crystal, and any on an element, but not those behind its hull of competing phases."]}}